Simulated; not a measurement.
{"material": "I4/mmm La₂BiO₂(103) on Pbcn FeAl₃Si₂(100)", "family": "joints between two conductors", "design": {"substrate": "FeAl3Si2", "film": "La2BiO2", "fit": 1}, "method": "One abrupt interface between two stoichiometric slabs in vacuum, at 0 K, with the film strained to the substrate. Indices are on the axes of each space group's standard setting. Each crystal was relaxed beforehand in r²SCAN+rVV10 in VASP. The learned potential PET-MAD ranked its faces and endings, and with D3 chose the arrangement, and but for magnetic metals and some other magnets set the film's thinning and inner displacements and each slab's far face, which DFT holds as they are. r²SCAN+rVV10 in our DFT code (PAW, 480 eV, dipole correction) relaxed up to 6 Å on each side of the interface, and the same atoms of each slab alone, for up to three pairs of endings. The values are those of the pair with the highest work of separation less the cost of its two cuts, which is the potential's less what the bare slabs gain in DFT.", "check_against_measurements": {"summary": "The works were compared with published values for 30 pairs. The 6 pairs of solid elements, whose values rest on estimated surface energies, were 0.27 J/m² off (root mean square), but the 24 of a metal on a carbide, nitride or boride, mostly measured as liquid drops and then raised by 28% (the median by which the solid metals' calculated surface energies exceed their liquids' measured surface tensions), were 1.3 J/m² too high on average, and their differences hardly beat predicting none (1.15 against 1.26 J/m²). The work functions of 41 faces, nearly all of elements, were 0.31 eV off, and 0.11 eV too low on average. Works between other compounds, and the distance, are unchecked. About a fifth of the library was added after this comparison: most of its magnets, ordered alloys and semimetals, every crystal of over 24 atoms, and those with Pr, Nd or a noble gas.", "properties": {"work of separation": {"bar": "missed, with an error in a change of 1.18 J/m², against a bar of 0.45 and 1.44 for predicting no change", "least_change_taken_as_resolved": "1.45 J/m²"}, "contact potential": {"bar": "missed, with an error in a change of 0.41 eV, against a bar of 0.30 and 0.82 for predicting no change", "least_change_taken_as_resolved": "0.45 eV"}}}, "warnings": ["Nothing tests how far the two crystals would react in time, or whether this interface could be grown. Other faces, endings or oxygen contents can give very different values."], "substrate": {"formula": "FeAl3Si2", "space_group": "Pbcn", "lattice_lengths_A": [6.012, 6.014, 9.382], "face": "(100)", "cells_in_the_ending": 1, "outer_planes_before_relaxing": "Al₂Si₂, Fe₂Al₂ at 1.0 Å, Al₂Si₂ at 1.9 Å", "on_the_relaxed_bare_face": "each element's outermost atom lies at a depth of 0.0 Å for Al, 0.0 Å for Si and 1.1 Å for Fe", "bare_work_function_eV": 4.63}, "film": {"formula": "La2BiO2", "space_group": "I4/mmm", "lattice_lengths_A": [4.058, 4.058, 14.129], "face": "(103)", "cells_in_the_ending": 1, "outer_planes_before_relaxing": "O, La₂Bi at 0.8 Å, O at 1.5 Å", "on_the_relaxed_bare_face": "each element's outermost atom lies at a depth of 0.0 Å for O, 0.6 Å for Bi and 0.7 Å for La", "note": "The lattice lengths are the unstrained crystal's, and the bare levels the strained film's.", "bare_work_function_eV": 3.54}, "fit": "3 cells of La₂BiO₂(103) on 2 of FeAl₃Si₂(100), with [3-3-1] along [011], in 112.8 Å² and 156 atoms; the film is strained by +0.6% and −1.2% in the plane and +0.4% along its normal", "values": {"work_of_separation_J_per_m2": 1.25, "shortest_distance_across_A": 1.8, "contact_potential_eV": -1.1}, "standard_errors": {}, "definitions": {"work_of_separation_J_per_m2": "The energy to part the interface into two relaxed slabs, with the film still strained.", "shortest_distance_across_A": "The shortest distance between an atom of the substrate and one of the film.", "contact_potential_eV": "The film's work function less the substrate's, on the bare faces that join."}, "search": ["the learned potential PET-MAD, with D3's dispersion, relaxed 32 placings, and has a work of separation of 1.44 J/m² for this one", "FeAl₃Si₂ ends, before relaxing and in one cell of its face, in Al₂Si₂, Fe₂Al₂ at 1.0 Å, Al₂Si₂ at 1.9 Å", "La₂BiO₂ ends, before relaxing and in one cell of its face, in O, La₂Bi at 0.8 Å, O at 1.5 Å"], "other_endings": [], "bonding": "shortest distance across 1.80 Å (O–Al, the film's atom first); contacts within 1.17 times their covalent radii and 0.7 Å of both atoms' shortest: O–Al 1.8 per nm² at 1.80–1.82 Å, Bi–Al 3.5 per nm² at 2.90–3.10 Å, La–Si 4.4 per nm² at 2.99–3.60 Å, La–Al 2.7 per nm² at 3.41–3.73 Å, La–Fe 1.8 per nm² at 3.57–3.68 Å", "structure": {"cell_A": [[6.014, 9.382, 0.0], [-6.014, 9.382, 0.0], [0.0, 0.0, 38.4]], "symbols": "Si Si Al Al Fe Fe Al Al Al Al Si Si Si Si Al Al Fe Fe Al Al Al Al Si Si Si Si Al Al Fe Fe Al Al Al Al Si Si Si Si Al Al Fe Fe Al Al Al Al Si Si Si Si Al Al Fe Fe Al Al Al Al Si Si Si Si Al Al Fe Fe Al Al Al Al Si Si Si Si Al Al Fe Fe Al Al Al Al Si Si Si Si Al Al Fe Fe Al Al Al Al Si Si O La Bi La O O La Bi La O O La Bi La O O La Bi La O O La Bi La O O La Bi La O O La Bi La O O La Bi La O O La Bi La O O La Bi La O O La Bi La O O La Bi La O", "substrate_atoms": 96, "positions_from_the_learned_potential_A": [[-1.17, 15.88, 7.47], [-4.85, 11.19, 7.47], [-0.82, 12.75, 7.62], [0.82, 8.05, 7.61], [-2.88, 11.74, 8.55], [2.88, 7.05, 8.55], [2.97, 4.71, 8.18], [-2.98, 9.4, 8.19], [0.75, 5.91, 9.17], [-0.75, 10.61, 9.16], [1.11, 3.21, 9.48], [4.9, 7.9, 9.48], [1.92, 7.86, 10.46], [-1.93, 12.56, 10.45], [-3.74, 10.58, 10.57], [3.74, 5.89, 10.57], [-0.11, 16.39, 11.45], [0.11, 2.32, 11.45], [0.0, 18.75, 11.4], [-0.01, 4.67, 11.4], [3.78, 8.07, 12.25], [-3.79, 12.77, 12.25], [-1.95, 10.84, 12.43], [1.95, 6.15, 12.42], [-1.05, 15.54, 13.47], [-4.96, 10.85, 13.45], [-0.77, 12.76, 13.64], [0.79, 8.08, 13.59], [-2.88, 11.72, 14.43], [2.9, 7.03, 14.43], [3.0, 4.7, 14.44], [-3.0, 9.38, 14.47], [0.71, 5.84, 15.33], [-0.71, 10.47, 15.4], [1.07, 3.21, 15.35], [4.94, 7.9, 15.4], [1.8, 7.96, 16.33], [-1.79, 12.6, 16.36], [-3.75, 10.76, 16.64], [3.73, 6.03, 16.67], [-0.17, 16.44, 17.37], [0.2, 2.45, 17.3], [-5.92, 9.43, 17.57], [-0.19, 4.79, 17.97], [3.85, 8.17, 18.37], [2.31, 3.8, 18.05], [-1.82, 11.02, 18.27], [1.77, 6.51, 18.27], [-1.17, 6.5, 7.47], [1.17, 11.19, 7.47], [-0.82, 3.37, 7.62], [0.82, 17.43, 7.61], [3.13, 11.74, 8.55], [-3.13, 7.05, 8.55], [2.97, 14.09, 8.18], [3.04, 9.4, 8.19], [0.75, 15.3, 9.17], [-0.75, 1.22, 9.16], [1.11, 12.59, 9.48], [-1.11, 7.9, 9.48], [-4.09, 7.86, 10.46], [-1.93, 3.17, 10.45], [2.27, 10.58, 10.57], [-2.27, 5.89, 10.57], [-0.11, 7.01, 11.45], [0.11, 11.7, 11.45], [0.0, 9.37, 11.4], [-0.01, 14.06, 11.4], [-2.23, 8.07, 12.25], [2.23, 12.77, 12.25], [4.06, 10.84, 12.43], [1.95, 15.54, 12.42], [-1.07, 6.11, 13.42], [1.05, 10.85, 13.46], [-0.79, 3.41, 13.6], [0.77, 17.45, 13.63], [3.13, 11.72, 14.41], [-3.15, 7.0, 14.42], [2.93, 14.06, 14.46], [3.01, 9.38, 14.45], [0.63, 15.14, 15.4], [-0.76, 1.24, 15.29], [1.09, 12.5, 15.43], [-1.07, 7.82, 15.25], [-4.25, 7.88, 16.32], [-1.84, 3.34, 16.32], [2.19, 10.55, 16.68], [-2.29, 5.97, 16.71], [-0.19, 7.1, 17.22], [0.15, 11.7, 17.36], [0.26, 9.29, 18.24], [-0.45, 14.02, 18.16], [-2.11, 8.6, 17.41], [2.12, 12.85, 18.14], [4.19, 11.17, 18.07], [1.68, 15.5, 18.19], [-4.02, 8.71, 30.93], [-4.02, 6.54, 30.07], [2.0, 3.3, 29.93], [-2.01, 9.66, 30.26], [-2.01, 7.46, 29.38], [-4.02, 6.29, 27.79], [-2.01, 13.39, 27.02], [-4.02, 10.42, 27.26], [-2.01, 7.21, 26.95], [2.0, 4.98, 26.23], [-2.02, 12.96, 24.69], [-2.01, 10.69, 23.92], [-3.77, 7.59, 23.95], [1.99, 4.47, 23.88], [-4.03, 11.59, 23.1], [-1.93, 10.21, 21.61], [-1.93, 8.02, 20.71], [2.39, 14.18, 20.73], [-4.04, 11.01, 20.75], [-3.98, 8.75, 20.27], [-0.01, 8.71, 30.93], [-0.01, 6.54, 30.07], [-0.01, 12.68, 29.93], [2.0, 9.66, 30.26], [2.0, 7.46, 29.38], [-0.01, 6.29, 27.79], [2.0, 13.39, 27.02], [-0.01, 10.42, 27.26], [2.0, 7.21, 26.95], [-0.01, 14.36, 26.23], [1.98, 12.96, 24.71], [1.97, 10.68, 24.08], [-0.27, 7.63, 23.99], [-0.02, 13.92, 23.9], [0.01, 11.67, 23.19], [1.98, 10.16, 21.78], [1.94, 7.84, 21.18], [-0.4, 4.73, 20.82], [0.04, 11.25, 20.85], [0.23, 9.0, 20.04], [4.0, 8.71, 30.93], [4.0, 6.54, 30.07], [-2.01, 3.3, 29.93], [-0.01, 0.28, 30.26], [-0.01, 16.85, 29.38], [4.0, 6.29, 27.79], [-0.01, 4.01, 27.02], [4.0, 10.42, 27.26], [-0.01, 16.59, 26.95], [-2.01, 4.98, 26.23], [0.03, 3.52, 24.72], [0.04, 1.23, 24.0], [4.04, 7.6, 24.01], [-1.99, 4.47, 23.92], [4.02, 11.53, 23.3], [-0.01, 0.65, 21.66], [0.08, 17.17, 20.79], [-2.16, 14.05, 20.61], [4.0, 10.95, 21.02], [3.89, 8.6, 20.13]], "relaxed_positions_A": [[-1.17, 15.88, 7.47], [-4.85, 11.19, 7.47], [-0.82, 12.75, 7.62], [0.82, 8.05, 7.61], [-2.88, 11.74, 8.55], [2.88, 7.05, 8.55], [2.97, 4.71, 8.18], [-2.98, 9.4, 8.19], [0.75, 5.91, 9.17], [-0.75, 10.61, 9.16], [1.11, 3.21, 9.48], [4.9, 7.9, 9.48], [1.92, 7.86, 10.46], [-1.93, 12.56, 10.45], [-3.74, 10.58, 10.57], [3.74, 5.89, 10.57], [-0.11, 16.39, 11.45], [0.11, 2.32, 11.45], [0.0, 18.75, 11.4], [-0.01, 4.67, 11.4], [3.78, 8.07, 12.25], [-3.79, 12.77, 12.25], [-1.95, 10.84, 12.43], [1.95, 6.15, 12.42], [-1.07, 15.52, 13.46], [-4.95, 10.86, 13.48], [-0.76, 12.76, 13.63], [0.77, 8.09, 13.6], [-2.88, 11.71, 14.46], [2.88, 7.02, 14.45], [3.0, 4.68, 14.46], [-3.0, 9.37, 14.48], [0.72, 5.83, 15.36], [-0.72, 10.46, 15.46], [1.09, 3.21, 15.41], [4.94, 7.86, 15.43], [1.75, 7.96, 16.35], [-1.76, 12.59, 16.4], [-3.72, 10.74, 16.72], [3.71, 5.99, 16.7], [-0.19, 16.4, 17.39], [0.21, 2.43, 17.36], [-5.9, 9.4, 17.61], [-0.17, 4.79, 18.0], [3.91, 8.01, 18.52], [2.35, 3.83, 18.15], [-1.8, 11.07, 18.37], [1.78, 6.54, 18.34], [-1.17, 6.5, 7.47], [1.17, 11.19, 7.47], [-0.82, 3.37, 7.62], [0.82, 17.43, 7.61], [3.13, 11.74, 8.55], [-3.13, 7.05, 8.55], [2.97, 14.09, 8.18], [3.04, 9.4, 8.19], [0.75, 15.3, 9.17], [-0.75, 1.22, 9.16], [1.11, 12.59, 9.48], [-1.11, 7.9, 9.48], [-4.09, 7.86, 10.46], [-1.93, 3.17, 10.45], [2.27, 10.58, 10.57], [-2.27, 5.89, 10.57], [-0.11, 7.01, 11.45], [0.11, 11.7, 11.45], [0.0, 9.37, 11.4], [-0.01, 14.06, 11.4], [-2.23, 8.07, 12.25], [2.23, 12.77, 12.25], [4.06, 10.84, 12.43], [1.95, 15.54, 12.42], [-1.09, 6.1, 13.43], [1.07, 10.86, 13.48], [-0.78, 3.42, 13.6], [0.75, 17.45, 13.63], [3.14, 11.71, 14.43], [-3.16, 7.0, 14.43], [2.93, 14.05, 14.47], [3.01, 9.37, 14.47], [0.64, 15.13, 15.4], [-0.76, 1.23, 15.33], [1.08, 12.48, 15.46], [-1.08, 7.79, 15.3], [-4.25, 7.85, 16.36], [-1.8, 3.36, 16.34], [2.19, 10.54, 16.72], [-2.27, 5.96, 16.72], [-0.2, 7.1, 17.26], [0.16, 11.69, 17.39], [0.28, 9.3, 18.28], [-0.47, 14.0, 18.22], [-2.12, 8.61, 17.52], [2.11, 12.83, 18.24], [4.18, 11.2, 18.11], [1.67, 15.45, 18.16], [-3.93, 8.65, 31.01], [-3.93, 6.48, 30.14], [2.09, 3.24, 30.01], [-1.92, 9.6, 30.33], [-1.92, 7.4, 29.45], [-3.93, 6.23, 27.87], [-1.92, 13.34, 27.1], [-3.93, 10.36, 27.33], [-1.92, 7.15, 27.02], [2.09, 4.92, 26.3], [-1.93, 12.92, 24.76], [-1.91, 10.63, 24.04], [-3.88, 7.56, 24.03], [2.08, 4.44, 23.95], [-3.93, 11.53, 23.22], [-1.85, 10.17, 21.73], [-1.82, 8.01, 20.86], [2.5, 14.22, 20.83], [-3.92, 10.98, 20.87], [-3.87, 8.71, 20.3], [0.08, 8.65, 31.01], [0.08, 6.48, 30.14], [0.08, 12.62, 30.01], [2.09, 9.6, 30.33], [2.09, 7.4, 29.45], [0.08, 6.23, 27.87], [2.08, 13.34, 27.1], [0.08, 10.36, 27.33], [2.09, 7.15, 27.02], [0.08, 14.3, 26.3], [2.08, 12.92, 24.78], [2.06, 10.62, 24.16], [0.01, 7.62, 24.14], [0.08, 13.88, 23.98], [0.09, 11.62, 23.28], [2.08, 10.15, 21.84], [2.03, 7.83, 21.27], [-0.26, 4.79, 20.9], [0.12, 11.26, 20.94], [0.3, 9.01, 20.08], [4.09, 8.65, 31.01], [4.09, 6.48, 30.14], [-1.92, 3.24, 30.01], [0.08, 0.22, 30.33], [0.08, 16.79, 29.45], [4.09, 6.23, 27.87], [0.08, 3.95, 27.1], [4.09, 10.36, 27.33], [0.08, 16.53, 27.02], [-1.92, 4.92, 26.3], [0.11, 3.5, 24.78], [0.13, 1.19, 24.1], [4.11, 7.58, 24.1], [-1.91, 4.44, 24.0], [4.11, 11.5, 23.37], [0.08, 0.63, 21.74], [0.2, 17.16, 20.97], [-2.13, 14.1, 20.69], [4.1, 10.95, 21.09], [4.0, 8.59, 20.22]], "largest_force_eV_per_A": 0.051}, "run_times": ["structure search with the learned potential PET-MAD and D3 (156 atoms): 224 s on 16 vCPUs (Intel Xeon).", "r²SCAN+rVV10 relaxation of a slab in our DFT code, 3 runs (60 to 156 atoms): 93 to 548 s each on 16 vCPUs (AMD EPYC).", "r²SCAN+rVV10 single point of a slab in our DFT code, 3 runs (60 to 156 atoms): 59 to 261 s each on 16 vCPUs (AMD EPYC)."]}